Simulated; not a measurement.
{"formula": "Pa2AgAl3", "space_group": "P6_3/mmc", "property": "electric field gradients and quadrupole couplings", "method": {"name": "r²SCAN", "program": "dft", "known_error": "In our tests on 74 crystals, none a known magnet or with a U, 83 quadrupole couplings lay typically 10% from the measured ones, but small ones can be far off, and in four salts with nearly degenerate d orbitals Fe's Mössbauer splittings were mostly 1.6 to 3 times too large."}, "notes": ["The gradients are for atoms at rest. Vzz is the tensor's principal value of largest size. A coupling is the size of eQVzz/h, for the isotope's tabulated quadrupole moment Q (Stone, IAEA, INDC(NDS)-0833, 2021).", "Spin–orbit coupling is left out, which can move the gradients at and beside Pa. In our tests it moved some heavy elements' by next to nothing, and Bi's in Bi₂Se₃ by over half.", "The gradients are those of the magnetic state, whose order, uneven filling of the orbitals or slight distortion can give a site a gradient or an asymmetry that the structure's symmetry forbids. Where it makes a site's atoms differ, the largest is given. An NQR line leaves out the hyperfine field of that order, which would split it.", "The remaining notes are on the crystal's structure and ground state.", "Few compounds of Pa have been made, so a missing competing phase is likelier than usual.", "A partly filled 5f shell has several states in r²SCAN, and a calculation can end in one that is up to 0.1 eV per atom above the lowest, with another gap and another ranking of the magnetic orders. In our tests, r²SCAN's volumes for metals with moments on uranium, plutonium or americium ran from 6% too small to 15% too large.", "The ground state's moments on protactinium are the spins alone, without the orbital moments that spin–orbit coupling brings. The real moments on protactinium, and their order, may be quite different, and in many such metals they vanish.", "DFT can miss strong correlation in the 5f bands of protactinium, so the real states at the Fermi level may be quite different."], "caution": "Some of these results are doubtful; see the notes after them.", "structure": {"cell": {"a": 5.693, "c": 8.501}, "sites": [["Pa", "4f", "1/3", "2/3", 0.0913], ["Ag", "2a", 0, 0, 0], ["Al", "6h", 0.8269, 0.6538, 0.25]], "relaxed_in": "r²SCAN", "starting_structure": "a calculated one from the Open Quantum Materials Database"}, "values": {"sites": {"Pa": {"Vzz_1e21_V_per_m2": null}, "Ag": {"Vzz_1e21_V_per_m2": 3.04, "asymmetry": 0.03}, "Al": {"Vzz_1e21_V_per_m2": 1.85, "asymmetry": 0.06, "Vzz_axis": "at right angles to c", "isotope": "27Al", "quadrupole_coupling_size_MHz": 6.56, "highest_NQR_line_MHz": 1.97}}}, "ground_state": {"method": "r²SCAN", "program": "dft", "energy_above_hull_meV_per_atom": 0, "magnetic_order": "antiferromagnetic"}, "notes_on_the_results": {"notes": ["In 10²¹ V/m², Vzz comes out as +38.6 (asymmetry 0.04) at Pa. That isn't given as a value, since the f shell may be partly filled, and this calculation can't be relied on for which of its orbitals are filled.", "Among the atoms of Al, Vzz lies along 3 different directions.", "By Löwdin's projections, Al's p orbital along the axis of Vzz holds 0.65 electrons, and the two across it 0.75 each on average. These counts move charge from anions to cations, so they compare only between sites with like neighbours, and to about 0.03 electron. In our tests an imbalance of under 0.2 electron followed the gradient poorly.", "At Ag, a coarser mesh of k-points may change the gradient by up to a quarter, or by 0.04 × 10²¹ V/m² where it is small.", "The remaining notes are on the crystal's structure and ground state.", "DFT often gives a metal weak moments that the real one lacks, so this one's may not be real."]}, "run_times": {"this_property": ["r²SCAN single point with electric field gradients, 2 runs (24 atoms, spin-polarised): 3.1 min (200 k-points) and 4.7 min (400 k-points) on 16 vCPUs (Intel Xeon).", "r²SCAN single point (24 atoms, 300 k-points, spin-polarised): 2.6 min on 16 vCPUs (AMD EPYC).", "Together these used 2.8 vCPU-hours."]}}